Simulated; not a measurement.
{"formula": "PdPt2Sn6", "space_group": "P-3m1", "property": "relaxed structure and formation energy", "method": {"name": "r²SCAN", "program": "our DFT code", "known_error": "On alloys and other crystals with few anions or none in our tests, it missed measured formation enthalpies by 0.05 eV per atom and volumes by 1.5% on average. Its competing phases and elements may have used any of our builds. Put on one zero, their energies agreed within 0.13 meV per atom in nine of ten, but about one magnetic run in fifty ended in another state."}, "notes": ["A learned potential took the relaxation's first steps, and DFT finished it. No distortion of lower symmetry was looked for, except any that an order of spins or orbitals brings, so the crystal may be unstable against one.", "The values with spin–orbit coupling rest on a further run, with no atom moved. All the others leave it out. In our tests on six compounds, our DFT code and VASP differed by 0.01 eV per atom on average in the coupling's effect on the formation energy.", "The hull is built from a list of measured and predicted phases of these elements, in the same method. Most of those were relaxed by a learned potential and then loosely by DFT, which in a few left the potential's cell as it was.", "In our tests the cohesive energies of 22 transition metals missed by 0.4 eV per atom on average, and a compound carries its elements' errors in proportion.", "The states at the Fermi level are averaged over about 0.1 eV.", "A label such as Sn1 counts that element's sites, in the structure's order.", "The formation energy is relative to fcc Pd (ferromagnetic in r²SCAN, unlike the real metal; the moments lower that metal by about 10 meV per Pd atom), fcc Pt and grey Sn.", "Our list of phases has no other structure of this formula, so none was compared.", "r²SCAN puts grey tin, the reference for Sn, about 0.1 eV per atom too far below white tin, the metal (against the real difference in Mehl et al., arXiv:2010.07168). So a metal's formation energy can be about 0.1 eV too high for each Sn atom, as our fit to measured intermetallics also finds, with a wide scatter. That changes its energy above the hull only where elemental Sn is a competing phase."], "values": {"formation_energy_eV_per_atom": -0.404, "energy_above_hull_meV_per_atom": 1, "cohesive_energy_eV_per_atom": 4.3, "band_gap_eV": 0.0, "states_at_fermi_level_per_eV_per_atom": 0.28, "unenhanced_sommerfeld_coefficient_mJ_per_K2_per_mol_of_atoms": 0.67, "density_g_per_cm3": 9.84, "volume_Å3_per_atom": 22.67, "magnetic_order": "none", "formation_energy_with_spin_orbit_eV_per_atom": -0.388, "band_gap_with_spin_orbit_eV": 0.0, "states_at_fermi_level_with_spin_orbit_per_eV_per_atom": 0.3, "dimensions_of_bonding": 3, "is_polar": false, "nearest_neighbours_Å": {"Pt–Sn": 2.78, "Pd–Sn": 2.79}, "neighbours": {"Pd": "8 Sn (2 at 2.79 and 6 at 2.80 Å) [cube]", "Pt": "8 Sn at 2.78 to 2.84 Å [cube]", "Sn1": "1 Pd at 2.79 Å, 3 Pt at 2.82 Å and 6 Sn at 3.24 Å", "Sn2": "3 Pd at 2.80 Å, 1 Pt at 2.84 Å and 6 Sn (3 at 3.23 and 3 at 3.24 Å)", "Sn3": "4 Pt (1 at 2.78 and 3 at 2.79 Å) and 6 Sn (3 at 3.24 and 3 at 3.25 Å)"}, "lowest_mixture_of_other_formulas": [{"formula": "PtSn2", "space_group": "Fm-3m", "share_of_atoms": 0.583, "formation_energy_eV_per_atom": -0.438, "structure_is_from": "the Materials Project"}, {"formula": "Pd4PtSn10", "space_group": "R-3m", "share_of_atoms": 0.417, "formation_energy_eV_per_atom": -0.358, "structure_is_by_analogy": true}], "energy_above_that_mixture_meV_per_atom": 1}, "structure": {"cell": {"a": 4.585, "c": 11.208}, "sites": [["Pd", "1a", 0, 0, 0], ["Pt", "2d", "1/3", "2/3", 0.336], ["Sn", "2c", 0, 0, 0.2492], ["Sn", "2d", "1/3", "2/3", 0.0825], ["Sn", "2d", "1/3", "2/3", 0.5843]], "relaxed_in": "r²SCAN", "before_relaxation": {"source": "a guess, made by putting other elements into another crystal's structure, and relaxing or resizing it with learned potentials", "space_group": "P-3m1", "cell": {"a": 4.605, "c": 11.182}, "sites": [["Pd", "1a", 0, 0, 0], ["Pt", "2d", "1/3", "2/3", 0.3355], ["Sn", "2c", 0, 0, 0.2506], ["Sn", "2d", "1/3", "2/3", 0.0829], ["Sn", "2d", "1/3", "2/3", 0.5842]]}}, "notes_on_the_results": {"notes": ["The relaxed crystal is itself among the listed phases, one built by analogy with a form of PdPt₂Ga₆.", "No lower state came from starting with parallel spins.", "Its electrons could fill whole bands, but these overlap the next by at least 1.80 eV."]}, "run_times": {"relaxation_and_ground_state": ["The learned potential PET-MAD, first guess at the structure, which DFT may not use (9 atoms): 11 s on 4 vCPUs (AMD EPYC).", "Our DFT code, r²SCAN single point, 5 runs (9 atoms): from 9 s (243 k-points, light settings) to 19 s (605 k-points) on 4 vCPUs (AMD EPYC), summing to 66 s.", "Our DFT code, r²SCAN relaxation, 2 runs (9 atoms): 7 s (243 k-points, 5 steps) and 12 s (605 k-points, 4 steps) on 16 vCPUs (AMD EPYC).", "Our DFT code, r²SCAN single point with band energies (9 atoms, 243 k-points, bands at 139 k-points): 10 s on 16 vCPUs (AMD EPYC).", "Our DFT code, r²SCAN single point with density of states (9 atoms, 144 k-points, 1,152-point k-mesh for the density of states): 10 s on 16 vCPUs (AMD EPYC).", "Our DFT code, r²SCAN+SOC single point with density of states (9 atoms, 144 k-points, 1,152-point k-mesh for the density of states): 29 s on 16 vCPUs (AMD EPYC).", "Together these used 23 vCPU-minutes."]}}